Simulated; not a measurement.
{"formula": "KBaPO4", "space_group": "Pnma", "property": "electric field gradients and quadrupole couplings", "method": {"name": "r²SCAN", "program": "dft", "known_error": "In our tests on 74 crystals, 83 quadrupole couplings of various elements lay typically 10% from the measured ones, and within 25% four times in five, though small ones can be far off."}, "notes": ["The gradients are for atoms at rest. Vzz is the tensor's principal value of largest size. A coupling is the size of eQVzz/h, for the isotope's tabulated quadrupole moment Q (Stone, IAEA, INDC(NDS)-0833, 2021). A site's number counts its element's sites in the structure's order.", "The remaining notes are on the crystal's structure and ground state.", "The gap in r²SCAN is typically 20 to 30% too narrow, by our tests."], "structure": {"cell": {"a": 7.713, "b": 5.661, "c": 10.004}, "sites": [["K", "4c", 0.1606, 0.25, 0.0853], ["Ba", "4c", 0.4902, 0.25, 0.8062], ["P", "4c", 0.2362, 0.25, 0.4178], ["O", "4c", 0.0354, 0.25, 0.4152], ["O", "4c", 0.3016, 0.25, 0.5645], ["O", "8d", 0.1966, 0.5261, 0.8467]], "relaxed_in": "r²SCAN", "starting_structure": "a measured one from the Crystallography Open Database"}, "values": {"sites": {"K": {"Vzz_1e21_V_per_m2": 1.25, "asymmetry": 0.7, "Vzz_axis": "at 83° to its shortest bond (to O)", "isotope": "39K", "quadrupole_coupling_size_MHz": 1.83, "highest_NQR_line_MHz": 0.987}, "Ba": {"Vzz_1e21_V_per_m2": -7.07, "asymmetry": 0.73, "isotope": "137Ba", "quadrupole_coupling_size_MHz": 40.4, "highest_NQR_line_MHz": 21.9}, "P": {"Vzz_1e21_V_per_m2": 0.29, "asymmetry": 0.26}, "O1": {"Vzz_1e21_V_per_m2": 7.63, "asymmetry": 0.01, "isotope": "17O", "quadrupole_coupling_size_MHz": 4.72, "highest_NQR_line_MHz": 1.42}, "O2": {"Vzz_1e21_V_per_m2": 7.95, "asymmetry": 0.04, "isotope": "17O", "quadrupole_coupling_size_MHz": 4.92, "highest_NQR_line_MHz": 1.48}, "O3": {"Vzz_1e21_V_per_m2": 7.65, "asymmetry": 0.06, "isotope": "17O", "quadrupole_coupling_size_MHz": 4.74, "highest_NQR_line_MHz": 1.42}}}, "ground_state": {"method": "r²SCAN", "program": "dft", "energy_above_hull_meV_per_atom": 0, "magnetic_order": "none"}, "run_times": {"this_property": ["r²SCAN single point with electric field gradients (28 atoms, 90 k-points): 9 s on 16 vCPUs (AMD EPYC)."]}}